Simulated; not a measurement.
{"film": "amorphous In–Ga–Zn oxide (In:Ga:Zn = 10:1:1)", "defect": "one H in an oxygen vacancy", "series": "Single H atoms in oxygen vacancies in amorphous In–Ga–Zn oxide (In:Ga:Zn = 10:1:1), from site to site", "method": "Plane-wave PAW DFT in our DFT code, at the one k-point (¼, ¼, ¼) and at the film's own fixed lattice. r²SCAN found the structures, with the middle of a smooth cutoff at 330 eV in the searches and then at 540 eV. HSE06, DD-PBE0 and HISS are single points at those structures, at 510 eV. DD-PBE0 has 1/ε∞ = 0.25 of exact exchange, by the film's calculated ε∞, and HISS is a double range-separated hybrid. An even number of electrons was relaxed without spin, and then tested for a lower magnetic state in r²SCAN, but in the hybrids only at saddles with a narrow gap. \"HSE06, relaxed\" is no single point, but has each structure converged again in HSE06. At each charge DFT relaxed starting structures about the site, and for a full shell that stayed there a learned potential proposed more. The lowest form at the site was taken, which needn't be the lowest in the cell. Where hops were searched, it then settled, step by step, into any lower minimum that it reaches with its electrons kept, either over less than 0.2 eV or, if that minimum is no hop away, by a way no higher than its lowest hop. Values are for the settled form unless they say otherwise. Only forms with the H on metal were searched, and a hydroxyl beside trapped electrons may lie lower. Further electrons count as the defect's if a metal within 4.2 Å of the H has a good share of them, so their trap may be a new bond beside it. Some starts at −1 moved metals or an O by 1 to 3 Å to make room for one, and how fast such a form arises is unknown. The learned potential followed up only the first round of those starts, and only where that gave a new or lower form. A formation energy has the Fermi level at the conduction edge, counts O from ½O₂ and H from ½H₂ at rest, and has Kumagai and Oba's correction for a charge's images. A level (q/q′) is the Fermi level at which those charges tie. Levels are counted from the same method's conduction edge in the perfect cell, with its atoms at rest, so a negative one is in the gap and a positive one in the band. That edge is at Γ, from a 2×2×2 mesh. Electrons that spread over more than a quarter of the atoms are the band's, and give no value. Atoms' shares and charges, lengths and harmonic wavenumbers are r²SCAN's. A free energy adds the ideal gas and three modes for each atom that comes or goes, and no other change in the film's vibrations or edges. To see whether the glass itself had relaxed, each full shell's form was undone, with any missing O put back in the best of up to 25 holes. A form one hop away wasn't, and may include such a gain. It's the end of one of the lowest few hops, and others may end lower. In, Ga and Zn count as bonded to O within 2.65, 2.35 and 2.5 Å, and to H within 2.45, 2.2 and 2.25. A bond to O is broken or made if it passes that by 0.15 Å on both sides. Coordinates are in Å from the O, the vacant site, the H or the middle of two H.", "film's_making": "The film is modelled by 7 cubic, periodic and stoichiometric cells of 177 atoms, with no surface and no hydrogen of their own. A learned potential cooled each from a melt, at 30 K/ps from 1,900 to 700 K, at no pressure. Most compositions were cooled more slowly, but those like this one then tend to crystallise. 1 more of this film's cells was dropped for beginning to crystallise. r²SCAN relaxed the cells to zero pressure, though a cube keeps a shear stress of about 1 GPa, and aged them: it put a vacancy (neutral, and +2) or a proton at each O, or a hydride beside each metal atom, relaxed, undid that and relaxed again, and kept any form that was over 0.04 eV lower with no O–O or metal–metal bond. A wider search can still find lower ones. A sputtered or ALD film isn't made so, and its structure may differ.", "known_errors": "At 34 sites r²SCAN's search was repeated with twice the effort and another seed. Of their 60 forms, 49 kept their energy within 0.05 eV. Seven came out lower, by up to 0.4 eV (about 30% of r²SCAN's gap), and four higher, by up to 0.75. Forms in five compositions were relaxed again in cells eight times as large, in r²SCAN at the lower cutoff and with no new search. Some bare vacancies then gave their electrons to the band, and fell by 0.4 to 1.5 eV (30% of r²SCAN's gap or more), so the small cell can hold forms that a film wouldn't. They were all three neutral ones whose filled level lay within 0.3 eV of the conduction edge, three of 13 from there to 0.7, and seven of nine at +1 within 0.6, but none of 13 deeper forms. With electrons kept at the defect, 39 levels moved by 0.05 eV (root mean square; 4% of that gap), and 81 formation energies by 0.06, but 20 others, in which more than five atoms move over 0.5 Å, by 0.18 (15%). At the same structures, 16 r²SCAN levels differed in VASP by 0.04 eV, and 40 formation energies by 0.07 (root mean squares; 3 and 5% of the gap). From each method's conduction edge, 29 levels lay on average 0.57 eV higher in r²SCAN than in the RPA with G₀W₀'s edge, and 0.40 higher in HSE06 (19 and 14% of G₀W₀'s gap). DD-PBE0's and HISS's differed from the RPA's by 2 and 5% of it (root mean squares), though their gaps are 17% wider. Those tests were made before starts that rearrange the film were added at −1. With about twice the starts, that form's energy then stayed within 0.05 eV at 11 of 16 sites, fell at two, by up to 0.7 eV (about half of r²SCAN's gap), and rose at three, by up to 0.5. In cells eight times as large, 20 forms with two electrons trapped beside one H were relaxed again too. Five of the nine whose filled level lay over r²SCAN's conduction edge or within 0.3 eV of it gave them to the band, but none of 11 deeper ones. With their electrons kept, their levels moved by 0.05 eV (root mean square; 3% of r²SCAN's gap). ", "lab_check": "We found no measured thermodynamic level or formation energy of this defect in an amorphous film, so those and their trends with composition are unchecked. In crystalline ZnO, r²SCAN makes H on an O site a shallow donor, as is observed. Five of hydrogen's harmonic wavenumbers in crystalline ZnO and In₂O₃ were 5.3% from measured ones in r²SCAN (root mean square, with the stretches' anharmonicity taken out), which just misses our bar of 5%. This defect's two were 8% low and 5% high. HSE06's gap of amorphous InGaZnO₄ is 21% under measured ones, and DD-PBE0's and HISS's are 8 to 9% over.", "cell": {"atoms": "In60 Ga6 Zn6 O105", "side_Å": 13.34, "film's_density_g/cm³": 6.57}, "site": "cell 1, site 141 (In4), an O that was chosen at random, apart from its cell's others", "that_O_in_the_perfect_film": {"its_metals_(and_how_many_O_each_has)": "In at 2.15 Å (5 O), In at 2.15 Å (5 O), In at 2.21 Å (6 O), In at 2.21 Å (6 O)", "Bader_charge_e": -1.3, "electron's_potential_energy_over_the_mean_at_O_eV": -0.6, "atoms_within_3.5_Å_xyz": "O 0.00 0.00 0.00; In -0.10 -1.76 -1.23; In 1.39 1.31 -1.00; In -1.67 0.99 1.05; In 0.95 -0.94 1.76; O 1.47 -2.33 0.06; O -0.63 0.24 2.81; O -0.26 2.22 -1.93; O -2.80 0.99 -0.81; O -0.77 2.93 0.81; O -1.75 -0.92 -2.50; O 2.73 -0.10 -1.70; O -2.86 -0.88 1.26; O 2.93 -0.38 1.38; In -3.08 -1.23 -0.84; O -1.72 -2.95 -0.63; O -0.31 -2.61 2.28"}, "cell's_gap_eV": {"r²SCAN": 1.03, "HSE06": 2.08, "DD-PBE0": 2.76, "HISS": 2.98, "HSE06, relaxed": 2.15}, "calculated_static_permittivity_in_the_correction": 14.6, "charges": [{"charge": "+1", "starting_structures": "23", "hydrogen_is": "H on metal", "hydrogen": [{"nearest_O_Å": 2.694, "its_metals": "In at 1.96 Å (4 O), In at 2.26 Å (5 O), In at 2.35 Å (5 O)", "Bader_charge_e": -0.51}], "from_the_chosen_site_Å": 0.26, "film's_change": {"furthest_move": "O by 0.80 Å", "move_over_0.5_Å": "1 O", "bonds_broken": "1 In–O", "bonds_made": "1 In–O"}, "atoms_within_3.5_Å_xyz": "H 0.00 0.00 0.00; In 0.04 -1.64 -1.08; In 1.69 1.37 -0.63; In -1.62 1.12 1.29; In 1.14 -0.90 2.04; O 1.57 -2.17 0.30; O -0.01 2.19 -1.65; O 2.67 0.17 1.08; O -2.62 1.09 -0.60; O -0.46 0.30 2.87; O -1.60 -0.82 -2.31; O 2.62 -0.17 -1.70; O -2.75 -0.78 1.44; In -2.94 -1.13 -0.66; O -0.63 3.01 1.05; O -1.57 -2.84 -0.44; In -1.72 1.32 -2.64", "H's_wavenumbers_cm⁻¹": [1073, 804, 686], "formation_energy_eV": {"r²SCAN": 3.41, "HSE06": 3.38, "DD-PBE0": 3.69, "HISS": 4.11, "HSE06, relaxed": 3.41}, "of_which_the_images'_correction_in_r²SCAN_eV": 0.09, "a_lower_form_one_hop_away": {"hop": "from H on metal to a hydroxyl", "barrier_in_r²SCAN_eV": 1.44, "formation_energy_eV": {"r²SCAN": 2.83, "HSE06": 2.69, "DD-PBE0": 3.01, "HISS": 3.54, "HSE06, relaxed": 2.73}}, "to_add_for_a_free_energy_eV": {"for its O, against 0.2 bar of O₂": {"100 °C": -0.39}, "for its H, against 0.05 bar of H₂": {"100 °C": 0.27, "250 °C": 0.39}, "note": "Those two gases can't be in equilibrium together. In H₂, water sets a far lower potential for O, which wasn't calculated."}}, {"charge": "0", "starting_structures": "7, of which 7 gave electrons to the conduction band", "no_form": "r²SCAN found none here, and the hybrids weren't tried."}, {"charge": "−1", "starting_structures": "112, of which 81 gave electrons to the conduction band, 2 went to another place or bonding and 3 trapped their charge elsewhere in the film", "hydrogen_is": "H on metal", "hydrogen": [{"nearest_O_Å": 2.498, "its_metals": "In at 1.91 Å (5 O), In at 1.98 Å (5 O), In at 2.28 Å (4 O)", "Bader_charge_e": -0.51}], "trapped_electrons": {"of_the_highest_filled_level": "In with 4 O has 20% (and gains 0.64 e), In with 4 O has 14% (and gains 0.43 e)", "closest_of_those_metals": "In–In at 2.88 Å, against 3.42 in the perfect film"}, "from_the_chosen_site_Å": 0.67, "film's_change": {"furthest_move": "O by 0.91 Å", "move_over_0.5_Å": "1 O", "bonds_broken": "1 In–O", "bonds_made": "1 In–O"}, "atoms_within_3.5_Å_xyz": "H 0.00 0.00 0.00; In -1.35 1.17 0.65; In 1.30 -0.74 1.30; In 0.48 -1.24 -1.85; O -0.28 0.46 2.44; O -2.51 -0.72 0.84; O 1.88 -2.09 -0.44; In 1.93 1.25 -1.73; O -2.43 1.14 -1.26; O -1.08 -2.61 -1.09; O 0.09 -2.42 1.84; In -2.57 -1.08 -1.27; O -0.41 3.10 0.33; O -1.37 -0.70 -3.02; O 3.28 -0.19 0.87; O 0.15 2.38 -2.43", "H's_wavenumbers_cm⁻¹": [1290, 993, 526], "trapped_electrons'_Kohn–Sham_level_eV": {"r²SCAN": 0.31, "HSE06": -0.16, "DD-PBE0": -0.8, "HISS": -0.64, "HSE06, relaxed": -0.34}, "formation_energy_eV": {"r²SCAN": 5.6, "HSE06": 5.23, "DD-PBE0": 4.95, "HISS": 5.33, "HSE06, relaxed": 5.17}, "of_which_the_images'_correction_in_r²SCAN_eV": 0.09, "to_add_for_a_free_energy_eV": {"for its O, against 0.2 bar of O₂": {"100 °C": -0.39}, "for its H, against 0.05 bar of H₂": {"100 °C": 0.29}, "note": "Those two gases can't be in equilibrium together. In H₂, water sets a far lower potential for O, which wasn't calculated."}}], "level_(+1/−1)_from_the_conduction_edge_eV": {"r²SCAN": 1.1, "HSE06": 0.93, "DD-PBE0": 0.63, "HISS": 0.61, "HSE06, relaxed": 0.88}, "that_level_with_the_lower_forms_one_hop_away_eV": {"r²SCAN": 1.39, "HSE06": 1.27, "DD-PBE0": 0.97, "HISS": 0.89, "HSE06, relaxed": 1.22}, "stable_charge_at_the_conduction_edge,_before_any_hop": {"r²SCAN": "+1", "HSE06": "+1", "DD-PBE0": "+1", "HISS": "+1", "HSE06, relaxed": "+1"}, "those_methods_agree_on_it": true, "formation_energy_of_this_site's_vacancy_with_no_H,_before_any_settling_elsewhere,_by_charge_eV": {"+2": {"r²SCAN": 3.92, "HSE06": 4.04, "DD-PBE0": 4.66, "HISS": 5.2, "HSE06, relaxed": 4.09}, "0": {"r²SCAN": 4.02, "HSE06": 3.74, "DD-PBE0": 3.76, "HISS": 4.21, "HSE06, relaxed": 3.73}}, "energy_of_filling_it_from_H₂,_for_each_H,_with_electrons_at_the_conduction_edge_eV": {"from charge 0 to +1": {"r²SCAN": -0.61, "HSE06": -0.36, "DD-PBE0": -0.07, "HISS": -0.09, "HSE06, relaxed": -0.32}, "from charge +2 to +1": {"r²SCAN": -0.51, "HSE06": -0.66, "DD-PBE0": -0.97, "HISS": -1.09, "HSE06, relaxed": -0.68}}, "notes": ["At charge −1, in r²SCAN and HSE06, the highest filled level lies over the conduction edge or within 0.3 eV of it, so in a larger cell the band may take its electrons."], "note_on_the_runs": "A run of rough relaxations has up to four, with the time of all and the steps of the longest.", "run_times": ["rough r²SCAN relaxations of a search, in our DFT code, 13 runs (177 atoms): 65 to 413 s each on 8 vCPUs (AMD EPYC).", "relaxations with a learned potential, and not DFT, 2 runs (177 atoms): 4 to 8 s each on one shared H100.", "rough r²SCAN relaxations of a search, in our DFT code, 37 runs (177 atoms): 154 to 2,947 s each on 4 vCPUs (AMD EPYC, AMD EPYC 9755, Intel Xeon).", "r²SCAN relaxation and single point, in our DFT code, 4 runs (177 atoms): 254 to 441 s each on 8 vCPUs (AMD EPYC, AMD EPYC 9755, Intel Xeon).", "single points in HSE06, DD-PBE0, HISS, with the search for lower states, in our DFT code, 2 runs (177 atoms): 43 to 49 s each on one H100.", "HSE06 relaxation and single point, in our DFT code, 2 runs (177 atoms): 24 to 32 s each on one H100.", "single points in HSE06, DD-PBE0, HISS, with the search for lower states, in our DFT code, 2 runs (177 atoms): 46 to 54 s each on one H200.", "HSE06 relaxation and single point, in our DFT code, 2 runs (177 atoms): 21 to 22 s each on one H200.", "r²SCAN force constants by finite differences, in our DFT code, 3 runs (177 atoms): 243 to 310 s each on 8 vCPUs (AMD EPYC, AMD EPYC 9755).", "the molecule O₂ in each method, in our DFT code (2 atoms): 82 s on one H200.", "the molecule H₂ in each method, in our DFT code (2 atoms): 65 s on one H200.", "r²SCAN relaxation and single point, in our DFT code (177 atoms): 14 s on one H200.", "single points in r²SCAN, HSE06, DD-PBE0, HISS, with the search for lower states, in our DFT code (177 atoms): 138 s on one H200.", "single points in HSE06, with the search for lower states, in our DFT code (177 atoms): 45 s on one H200."]}